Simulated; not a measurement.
{"molecule": "RuCp2", "what": "How bis(cyclopentadienyl)ruthenium ionises, takes up an electron and breaks into ions, in the gas", "formula": "C10H10Ru", "ligands": {"Cp": "cyclopentadienyl"}, "about": "Each species is calculated as one molecule in vacuum, in its lowest form found. Molecules are chosen to fill series, and some have never been made.", "series": ["The ions of MCp2, in the gas", "The ions of RuCpX, in the gas", "The ions of RuX2, in the gas", "The ions of RuCp₂₋ₙ(dmpd)ₙ, in the gas", "The ions of RuCp₂₋ₙ(allyl)ₙ, in the gas", "The ions of RuCp₂₋ₙHₙ, in the gas", "The ions of RuCp₂₋ₙMeₙ, in the gas", "The ions of RuCp₂₋ₙClₙ, in the gas", "Ions by the loss of Cp from MCp2, in the gas", "Ions by the loss of Cp from RuCpX, in the gas", "Ions by the loss of X from RuCpX, in the gas", "Ions by the loss of X from RuX2, in the gas"], "method": {"program": "PySCF 2.15.1, with density fitting. Our own code converges most of its orbitals, by direct minimisation, moves the atoms, and does some of its sums in a faster order.", "structures": "Relaxed in ωB97X-D3(BJ) and def2-TZVP (def2-SVP on C and H past 12 atoms), with core potentials beyond Kr, and with diffuse s and p functions for an anion. Differences of its forces gave the harmonic vibrations. Hirshfeld's charges and spins rest on spherical, spin-restricted Hartree–Fock atoms in their ground configurations, with fractional fillings.", "search": "A neutral's shapes, conformers and spins were searched with the learned potential OrbMol-v2, and then with DFT. Each ion was relaxed in its likely spins, first in def2-SVP, from the neutral's structure, from forms that the potential proposed and, with up to 8 atoms, from stretched and bent ones. It's the lowest form that any start reached, even if its bonds changed. Other isomers weren't searched for, and may lie lower.", "energies": "Differences of single points on those structures, with all electrons and scalar relativity (X2C), in x2c-TZVPPall with diffuse s, p and d functions (on H, x2c-TZVPall with a diffuse s). Each electronic state is the lowest found in ωB97X-D3(BJ), and the other methods start from it. Open shells are unrestricted, and so is a singlet where that was found to lower it. The main method is ωB97M-V, whose VV10 term is added after convergence, and B2GP-PLYP is a double hybrid. Each species has the spin that is lowest in ωB97M-V, unless all three other functionals put another lower. PBE0, and r²SCAN more so, tend to spread a hole or an extra electron too widely, which makes such ions too stable. An anion counts only if it holds its electron, in ωB97M-V and at its own structure, since the energy of one that doesn't depends on the basis.", "CCSD(T)": "On BHandHLYP's determinant of the same state, in x2c-QZVPPall with diffuse s to f functions (on H, x2c-TZVPPall with diffuse s and p). The empty orbitals are cut to the natural ones with fillings over about 10⁻⁴, and MP2 adds the rest. The valence is correlated, with the outer core of groups 1 to 12 and the filled d shell of groups 13 and 14. It isn't extrapolated to a complete basis.", "shared_terms": "Every method's value includes the same spin–orbit shift, from two-component X2C with Boettger's screening, in a split-valence basis, with 30% exact and 70% non-collinear Slater exchange, whose spin part is scaled where a transition metal's spin would otherwise change. In tests that scaling itself lowered a state by up to 0.14 eV (2% of an ionisation energy), and which states had it isn't recorded. The shift can also miss much of a degenerate level's lowering, which matters most in small radicals of heavy metals. Adiabatic values and thresholds are for 0 K, with the same unscaled zero-point energies. Vertical ones have none. An affinity is positive where the anion lies below the neutral.", "neutrals_whose_search_was_refined_in_PBE0-D3(BJ)_in_dft": ["RuCp2", "RuCp", "Cp"]}, "checks_against_measurements": ["On 24 measured vertical ionisation energies of transition metals' compounds (d⁰ and d¹⁰ halides and oxides, metallocenes and two carbonyls), ωB97M-V is off by a mean of 0.22 eV (2.3%), which passes the limit of 5% that was set beforehand, as do its trends. Its mean signed error is -0.7%, and its largest is 0.64 eV. Its differences between related molecules are 32% off, and 27 of the 30 that are clearly not zero have the right sign. The other methods' mean errors are PBE0-D3(BJ) 3.5% on 24, r²SCAN-D4 4.2% on 24, B2GP-PLYP-D3(BJ) 4.2% on 24, CCSD(T) 1.6% on 16.", "On 23 measured adiabatic ionisation energies of transition metals' compounds (small oxides, carbonyls, Cp compounds and three monofluorides), ωB97M-V is off by a mean of 0.22 eV (2.9%), which passes the limit of 5% that was set beforehand, as do its trends. It had no case like this one, so this counts as unchecked.", "On 16 measured thresholds of dissociative ionisation (of halomethanes, three hydrides and three carbonyls), ωB97M-V is off by a mean of 0.25 eV (2.1%), which passes the limit of 3% that was set beforehand, as do its trends. It had no case like this one, so this counts as unchecked.", "Vertical affinities and the other thresholds have no check of their own."], "check_of_the_search": "120 of these molecules, of up to 25 atoms, were drawn at random and calculated again from other starts, with twice the search. Of 63 main-group ones, 59 kept their ionisation energies and adiabatic affinity within 0.05 eV (about 0.5% of an ionisation energy), and in 1 a value changed by over 0.2 eV or only one search found the ion. Of 57 with a transition metal, 54 kept their ionisation energies and adiabatic affinity within 0.05 eV (about 0.5% of an ionisation energy), and in none a value changed by over 0.2 eV or only one search found the ion.", "check_in_a_second_code": "Psi4 1.11 repeated ωB97M-V's single points for 56 small molecules drawn at random, from its own first guess and with no search for the electronic state. Of 99 adiabatic ionisation energies and affinities, 88 agree within 0.02 eV (about 0.2% of an ionisation energy, or 1% of an affinity), and 9 differ by over 0.1 eV. In 8 of those Psi4's total energies are the higher, as they would be if it stopped in a higher state. The median difference is 0.3 meV. ", "doubts": ["Some of these results are doubtful; see the notes after them."], "ionisation": {"vertical_ionisation_energy": {"eV": {"ωB97M-V": 7.31, "PBE0-D3(BJ)": 7.28, "r²SCAN-D4": 7.34, "B2GP-PLYP-D3(BJ)": 7.46}, "agreement": "They agree on its sign, and span 0.18 eV (2% of ωB97M-V's).", "no_value": {"CCSD(T)": "Its run crashed, or ran out of time or memory."}, "of_which_eV": {"spin–orbit": -0.06}}, "adiabatic_ionisation_energy": {"eV": {"ωB97M-V": 7.14, "PBE0-D3(BJ)": 7.13, "r²SCAN-D4": 7.13, "B2GP-PLYP-D3(BJ)": 7.29}, "agreement": "They agree on its sign, and span 0.16 eV (2% of ωB97M-V's).", "no_value": {"CCSD(T)": "Its run crashed, or ran out of time or memory."}, "of_which_eV": {"zero-point": 0.0, "spin–orbit": -0.03}}, "the_ion's_relaxation_from_the_neutral's_structure_in_ωB97M-V_eV": -0.2, "the_orbital_that_is_emptied_in_ωB97M-V": {"percent_on": {"Ru 4d": 85, "C 2p": 14}, "rms_radius_Å": 1.3, "without_that_electron_it_is_a": "doublet"}}, "attachment": {"notes": ["At the neutral's structure, RuCp2⁻ isn't bound in these calculations, so no vertical affinity is given.", "No form of RuCp2⁻ was found that holds its electron and lies less than 1 eV above RuCp2, in ωB97X-D3(BJ) and without zero-point energy."]}, "breaking": {"a_threshold_is": "The least energy that an electron has to bring, for two parts at rest in their lowest forms. An ion can appear later than that, since no barrier or rate of breaking is calculated, and attachment happens only at the molecule's resonances, which aren't calculated either. A negative threshold means that the step gives out energy. To break a bond into neutrals or an ion pair, an electron usually has to excite the molecule first, which can take several eV more than the energy given. Only the breaks that are listed were calculated, and another, such as one within a ligand or the loss of H2 or HX, may need less.", "breaks": [{"parts": [{"species": "RuCp", "name": "(cyclopentadienyl)ruthenium", "spins": {"RuCp": "doublet", "RuCp⁺": "singlet", "RuCp⁻": "quintet"}, "in_ωB97M-V_eV": {"adiabatic ionisation energy": 5.74, "adiabatic electron affinity": 0.48}}, {"species": "Cp", "name": "cyclopentadienyl radical", "spins": {"Cp": "doublet", "Cp⁺": "triplet", "Cp⁻": "singlet"}, "in_ωB97M-V_eV": {"adiabatic ionisation energy": 8.32, "adiabatic electron affinity": 1.78}}], "thresholds": [{"bond dissociation energy at 0 K": "RuCp2 → RuCp + Cp", "eV": {"ωB97M-V": 5.85, "PBE0-D3(BJ)": 5.85, "r²SCAN-D4": 5.86, "B2GP-PLYP-D3(BJ)": 6.29, "CCSD(T)": 6.27}, "agreement": "They agree on its sign, and span 0.44 eV (8% of ωB97M-V's).", "of_which_eV": {"zero-point": -0.29, "spin–orbit": -0.03}}, {"dissociative ionisation": "e⁻ + RuCp2 → RuCp⁺ + Cp + 2 e⁻", "eV": {"ωB97M-V": 11.59, "PBE0-D3(BJ)": 11.59, "r²SCAN-D4": 11.59, "B2GP-PLYP-D3(BJ)": 11.89, "CCSD(T)": 11.92}, "agreement": "They agree on its sign, and span 0.33 eV (3% of ωB97M-V's).", "of_which_eV": {"zero-point": -0.19, "spin–orbit": -0.01}, "dissociation_energy_of_RuCp2⁺_into_these_in_ωB97M-V_eV": 4.45}, {"dissociative ionisation": "e⁻ + RuCp2 → RuCp + Cp⁺ + 2 e⁻", "eV": {"ωB97M-V": 14.17, "PBE0-D3(BJ)": 14.1, "r²SCAN-D4": 14.06, "B2GP-PLYP-D3(BJ)": 14.48, "CCSD(T)": 14.67}, "agreement": "They agree on its sign, and span 0.61 eV (4% of ωB97M-V's).", "of_which_eV": {"zero-point": -0.21, "spin–orbit": -0.03}, "dissociation_energy_of_RuCp2⁺_into_these_in_ωB97M-V_eV": 7.03}, {"dissociative attachment": "e⁻ + RuCp2 → RuCp⁻ + Cp", "eV": {"ωB97M-V": 5.37, "PBE0-D3(BJ)": 5.3, "r²SCAN-D4": 5.16, "B2GP-PLYP-D3(BJ)": 5.9, "CCSD(T)": 5.73}, "agreement": "They agree on its sign, and span 0.74 eV (14% of ωB97M-V's).", "of_which_eV": {"zero-point": -0.31, "spin–orbit": -0.03}}, {"dissociative attachment": "e⁻ + RuCp2 → RuCp + Cp⁻", "eV": {"ωB97M-V": 4.07, "PBE0-D3(BJ)": 4.12, "r²SCAN-D4": 4.17, "B2GP-PLYP-D3(BJ)": 4.46, "CCSD(T)": 4.46}, "agreement": "They agree on its sign, and span 0.39 eV (10% of ωB97M-V's).", "of_which_eV": {"zero-point": -0.29, "spin–orbit": -0.03}}, {"ion pair": "e⁻ + RuCp2 → RuCp⁺ + Cp⁻ + e⁻", "eV": {"ωB97M-V": 9.81, "PBE0-D3(BJ)": 9.85, "r²SCAN-D4": 9.91, "B2GP-PLYP-D3(BJ)": 10.06, "CCSD(T)": 10.11}, "agreement": "They agree on its sign, and span 0.30 eV (3% of ωB97M-V's).", "of_which_eV": {"zero-point": -0.19, "spin–orbit": -0.01}}]}], "notes": ["In ωB97M-V the lowest dissociative ionisation here is e⁻ + RuCp2 → RuCp⁺ + Cp + 2 e⁻, at 11.59 eV. It's the lowest in the other methods too.", "In ωB97M-V the lowest dissociative attachment here is e⁻ + RuCp2 → RuCp + Cp⁻, at 4.07 eV. It's the lowest in the other methods too."]}, "structures": [{"species": "RuCp2", "spin": "singlet", "in_ωB97X-D3(BJ)": {"parts": [{"part": "Ru", "count": 1, "Hirshfeld_charge_e": 0.3}, {"part": "Cp", "count": 2, "distances_Å": {"Ru–C": [2.166, 2.167, 2.167, 2.167, 2.167]}, "Hirshfeld_charge_e": -0.15}], "angles_degrees": {"Cp–Ru–Cp": [180]}, "zero_point_energy_eV": 4.667, "atoms_Å": "Ru 0.000 0.000 0.000; C -0.089 -0.231 -2.152; C 1.065 0.543 -1.807; C 0.619 1.732 -1.145; C -0.811 1.693 -1.082; C -1.249 0.480 -1.704; H -0.086 -1.187 -2.674; H 2.100 0.280 -2.021; H 1.254 2.531 -0.767; H -1.454 2.457 -0.647; H -2.283 0.159 -1.825; C 0.097 -1.918 1.004; C -1.063 -1.206 1.452; C -0.625 0.006 2.075; C 0.806 0.045 2.011; C 1.251 -1.144 1.349; H 0.100 -2.882 0.498; H -2.096 -1.536 1.348; H -1.266 0.762 2.527; H 1.443 0.835 2.406; H 2.287 -1.417 1.151"}}, {"species": "RuCp2⁺", "spin": "doublet", "⟨S²⟩_in_ωB97M-V": 0.76, "starts_relaxed": {"by the learned potential": 28, "by DFT": 2}, "in_ωB97X-D3(BJ)": {"parts": [{"part": "Ru", "count": 1, "Hirshfeld_charge_e": 0.5, "Hirshfeld_spin": 0.92}, {"part": "Cp", "count": 2, "distances_Å": {"Ru–C": [2.173, 2.174, 2.223, 2.224, 2.259]}, "Hirshfeld_charge_e": 0.25, "Hirshfeld_spin": 0.04}], "angles_degrees": {"Cp–Ru–Cp": [179]}, "zero_point_energy_eV": 4.664, "atoms_Å": "Ru 0.000 0.000 0.000; C -0.062 -0.180 -2.216; C 1.089 0.561 -1.796; C 0.628 1.746 -1.131; C -0.804 1.726 -1.147; C -1.222 0.544 -1.821; H -0.054 -1.132 -2.747; H 2.129 0.289 -1.980; H 1.253 2.538 -0.718; H -1.462 2.484 -0.720; H -2.255 0.230 -1.978; C 0.092 -1.946 1.065; C -1.042 -1.248 1.569; C -0.595 -0.025 2.145; C 0.830 0.035 2.010; C 1.257 -1.160 1.339; H 0.074 -2.914 0.562; H -2.079 -1.578 1.497; H -1.228 0.731 2.608; H 1.475 0.832 2.381; H 2.286 -1.436 1.111"}}], "notes_on_the_results": {"doubts": ["ωB97M-V is 0.50 eV from CCSD(T) for e⁻ + RuCp2 → RuCp + Cp⁺ + 2 e⁻ (and over 0.35 eV for 3 more thresholds), so the main value is unsure.", "CCSD(T) is unsure, since its triples move it by 0.70 eV for e⁻ + RuCp2 → RuCp⁻ + Cp.", "The methods disagree on the spin of RuCp⁻: the triplet is lower in B2GP-PLYP-D3(BJ), by up to 0.09 eV. The relaxed RuCp⁻ is taken as the quintet in every method.", "The methods disagree on the spin of RuCp⁻: in CCSD(T) the triplet, at the neutral's structure, is 0.06 eV below the relaxed quintet that is given, in electronic energy."]}, "run_times": ["ωB97X-D3(BJ) relaxations of a neutral species, with its vibrations, and its single points in four functionals and with spin–orbit coupling, and its ions at that structure, its Hartree–Fock orbitals and its dipole in small fields, in PySCF (21 atoms): 974 s on 16 vCPUs (AMD EPYC).", "CCSD(T) in a quadruple-zeta basis, in PySCF (21 atoms): 2,290 s on 60 vCPUs (Intel Xeon).", "CCSD(T) in a quadruple-zeta basis, in PySCF, with no result as it ran out of memory, 2 runs: 10,181 to 11,473 s each on 60 vCPUs (AMD EPYC, Intel Xeon).", "CCSD(T) in a quadruple-zeta basis, in PySCF, with no result as it passed its time limit, 2 runs: 21,604 s each on 60 vCPUs (Intel Xeon).", "search over the ions' shapes, conformers and spins, with the learned potential OrbMol-v2, 3 runs (10 to 21 atoms): 28 to 287 s each on 4 vCPUs (AMD EPYC).", "ωB97X-D3(BJ) relaxations of a cation, with its vibrations, and its single points in four functionals and with spin–orbit coupling, in PySCF (21 atoms): 1,085 s on 16 vCPUs (AMD EPYC).", "ωB97X-D3(BJ) relaxations of an anion, in PySCF (21 atoms): 988 s on 16 vCPUs (AMD EPYC).", "ωB97X-D3(BJ) relaxations of a neutral species, with its vibrations, and its single points in four functionals and with spin–orbit coupling, and its ions at that structure, its Hartree–Fock orbitals and its dipole in small fields, in PySCF (11 atoms): 1,467 s on 8 vCPUs (AMD EPYC).", "CCSD(T) in a quadruple-zeta basis, in PySCF, 6 runs (11 atoms): 321 to 4,372 s each on 16 vCPUs (AMD EPYC).", "ωB97X-D3(BJ) relaxations of a cation, with its vibrations, and its single points in four functionals and with spin–orbit coupling, in PySCF (11 atoms): 508 s on 8 vCPUs (AMD EPYC).", "ωB97X-D3(BJ) relaxations of an anion, with its vibrations, and its single points in four functionals and with spin–orbit coupling, in PySCF (11 atoms): 1,809 s on 8 vCPUs (AMD EPYC).", "ωB97X-D3(BJ) relaxations of a neutral species, with its vibrations, and its single points in four functionals and with spin–orbit coupling, and its ions at that structure, its Hartree–Fock orbitals and its dipole in small fields, in PySCF (10 atoms): 519 s on 4 vCPUs (AMD EPYC).", "CCSD(T) in a quadruple-zeta basis, in PySCF, 3 runs (10 atoms): 145 to 487 s each on 8 vCPUs (AMD EPYC, Intel Xeon).", "ωB97X-D3(BJ) relaxations of a cation, with its vibrations, and its single points in four functionals and with spin–orbit coupling, in PySCF (10 atoms): 537 s on 4 vCPUs (AMD EPYC).", "ωB97X-D3(BJ) relaxations of an anion, with its vibrations, and its single points in four functionals and with spin–orbit coupling, in PySCF (10 atoms): 441 s on 4 vCPUs (AMD EPYC)."]}